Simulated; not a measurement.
{"formula": "RuTa2O7F", "space_group": "Cmmm", "property": "lattice thermal conductivity", "of": {"temperature_K": 600}, "method": {"name": "the phonons' Boltzmann equation with three-phonon, four-phonon and isotope scattering but none by spins, and wave-like tunnelling between branches, on forces from r²SCAN", "program": "The DFT code, phono3py 4.13 and FourPhonon 1.3, with our own scripts for the force constants", "known_error": "In our test of r²SCAN near 300 K on 7 crystals with such strongly damped phonons, it was typically a factor of 1.4 from the measured value, and mostly too low. None of those was a metal or a magnet, or held hydrogen."}, "notes": ["The crystal is taken as perfectly ordered, and any mixing of its elements on one kind of site, as in a solid solution, would usually lower the conductivity, and greatly if their masses differ widely.", "The conductivity is a mean over directions, for the perfect lattice as it is at 0 K, whether or not that survives to this temperature.", "The force constants were fitted to the forces in 60 randomly displaced supercells, with Born charges found by perturbation theory with PBEsol+U, on the crystal as relaxed in that, with a U of 3.5 eV on Ru.", "The forces are those of the antiferromagnetic state that was calculated, at 0 K. Heat that the spins carry is left out, and so is their scattering of phonons. That scattering would lower the lattice's part, above all where the spins are disordered. In our test at 300 K, MnF₂, MnO and MnTe, and NiO and Fe₂O₃ with a U, came out at 0.7 to 1.4 times their measured conductivities, but Cr₂O₃ at 3.4 times.", "The strongest bonds set the cubic forces' share, which says little of a loosely held atom.", "The carriers' medians are weighted by the heat that each mode carries, and that of the free path needn't be the product of the other two. These medians follow whichever modes still carry the heat, so more scattering can raise them.", "Branches are counted from the lowest at each wavevector.", "The phonons' mesh has 770 wavevectors, and a listed mode's share of the heat is that of all its equivalent wavevectors together. The modes nearest Γ also stand for the longer waves that the mesh misses, so their shares, and those of the lowest frequencies, depend on the mesh.", "Tunnelling between branches is in the conductivity, and is left out of the shares of the heat and of the medians.", "An element's sites are numbered in the order in which the structure lists them.", "The heat capacity and the diffusivity too are the vibrations' alone.", "Wavevectors q are in the reciprocal axes of the conventional cell. After ≡ comes the shortest equivalent one.", "The values leave out spin–orbit coupling.", "The remaining notes are on the crystal's structure and ground state.", "The magnetic orders were compared without spin–orbit coupling, which is strong on Ru, and can change which is lowest.", "r²SCAN can choose the wrong magnetic order, or give one to a crystal that really has none."], "caution": "Some of these results are doubtful; see the notes after them.", "structure": {"cell": {"a": 6.441, "b": 10.538, "c": 3.794}, "sites": [["Ru", "2a", 0, 0, 0], ["Ta", "4i", 0, 0.3034, 0], ["O", "2d", 0, 0, 0.5], ["O", "4j", 0, 0.3201, 0.5], ["O", "8p", 0.1873, 0.1464, 0], ["F", "2b", 0.5, 0, 0]], "relaxed_in": "r²SCAN", "starting_structure": "a calculated one, made by putting other elements into a structure from the Materials Project or the Crystallography Open Database and relaxing it with the learned potential PET-OMat"}, "values": {"conductivity_W_per_m_K": 7.0, "conductivity_by_axis_W_per_m_K": {"a": 5.7, "b": 6.2, "c": 9.1}, "isotopically_pure_conductivity_W_per_m_K": 7.0, "conductivity_in_100_nm_grains_W_per_m_K": 5.7, "conductivity_by_axis_within_one_100_nm_grain_W_per_m_K": {"a": 4.3, "b": 4.6, "c": 8.3}, "frequency_below_which_heat_is_carried_in_100_nm_grains_cm-1": {"50%": 105, "90%": 376}, "percent_of_heat_by_the_lowest_three_branches_in_100_nm_grains": 54, "lattice_thermal_diffusivity_mm2_per_s": 2.2, "isochoric_heat_capacity_MJ_per_m3_K": 3.24, "heat_carriers": {"median_free_path_nm": 11, "median_speed_km_per_s": 3.7, "median_lifetime_ps": 2.2, "percent_of_heat_capacity_that_carries_half_the_heat": 1.9}, "frequency_below_which_heat_is_carried_cm-1": {"50%": 96, "90%": 320}, "percent_of_heat_by_frequency_cm-1": {"0 to 100": 52, "100 to 200": 31, "200 to 300": 6, "300 to 400": 4, "400 to 500": 1, "500 to 600": 1, "over 600": 5}, "percent_of_heat_by_branch": {"1": 24, "2": 23, "3": 16, "4": 6, "5": 6, "6": 4, "7 to 33": 21}, "modes_that_carry_the_most_heat": [{"branch": 1, "at": "q = (1/7, 0, 0)", "equivalent_wavevectors": 2, "frequency_cm-1": 22, "speed_km_per_s": 2.8, "lifetime_ps": 150, "percent_of_heat": 3.2}, {"branch": 3, "at": "q = (0, 1/5, 0)", "equivalent_wavevectors": 2, "frequency_cm-1": 50, "speed_km_per_s": 7.7, "lifetime_ps": 20, "percent_of_heat": 2.5}, {"branch": 1, "at": "q = (1/7, 1/5, 0)", "equivalent_wavevectors": 4, "frequency_cm-1": 29, "speed_km_per_s": 2.7, "lifetime_ps": 68, "percent_of_heat": 2.2}, {"branch": 1, "at": "q = (0, 1/5, 0)", "equivalent_wavevectors": 2, "frequency_cm-1": 20, "speed_km_per_s": 3.0, "lifetime_ps": 110, "percent_of_heat": 2.0}, {"branch": 2, "at": "q = (0, 1/5, 1/11)", "equivalent_wavevectors": 4, "frequency_cm-1": 53, "speed_km_per_s": 6.4, "lifetime_ps": 9.4, "percent_of_heat": 1.8}, {"branch": 2, "at": "q = (0, 1/5, 0)", "equivalent_wavevectors": 2, "frequency_cm-1": 25, "speed_km_per_s": 3.9, "lifetime_ps": 44, "percent_of_heat": 1.4}, {"branch": 2, "at": "q = (1/7, 0, 0)", "equivalent_wavevectors": 2, "frequency_cm-1": 30, "speed_km_per_s": 4.0, "lifetime_ps": 32, "percent_of_heat": 1.4}, {"branch": 3, "at": "q = (1/7, 1/5, 0)", "equivalent_wavevectors": 4, "frequency_cm-1": 72, "speed_km_per_s": 7.0, "lifetime_ps": 5.6, "percent_of_heat": 1.2}], "heat_capacity_weighted_anharmonic_linewidth_percent_of_frequency": 4.9, "cubic_forces_at_classical_thermal_displacements_percent_of_harmonic": 18, "four_phonon_percent_of_heat_carrying_phonons_scattering": 14, "tunnelling_percent_of_conductivity": 13}, "ground_state": {"method": "r²SCAN", "program": "dft", "energy_above_hull_meV_per_atom": 15, "magnetic_order": "antiferromagnetic"}, "notes_on_the_results": {"notes": ["The conductivity would be 16% higher without four-phonon scattering, and 3% lower in the relaxation-time approximation.", "Our own correction for the longest sound waves, which phono3py's mesh samples poorly, gives 9% of the conductivity.", "The grains' walls are taken to scatter every phonon. The conductivity in grains includes 0.91 W/(m K) of tunnelling, which was calculated again with the walls' scattering added to the modes' widths. The values by axis within one grain include tunnelling.", "Tunnelling isn't calculated again for the mean values without four-phonon scattering and with one isotope of each element, but is held at 0.91 W/(m K).", "By the fitted force constants, the lowest optical mode at Γ is 77 cm⁻¹, moving the atoms mostly along c, with 98% of its kinetic energy on Ta; and the lowest mode of the waves that double the cell, at q = (1, 0, 1/2) ≡ (0, 1, 1/2), is 33 cm⁻¹, with 100% of its kinetic energy on O (47% on O3 and 33% on O2). Under 40 cm⁻¹ the fit can be off by tens of cm⁻¹, and can hide a weak instability. A mode can be low because its atoms are heavy, so these shares needn't show which atom is held most loosely.", "At 600 K its phonons are strongly damped. Heat then also shifts their frequencies, which is left out, and can change the value by a third or more.", "A separate calculation of its harmonic spectrum, by frozen waves, found no imaginary mode at its own wavevectors.", "The remaining notes are on the crystal's structure and ground state.", "Without a U, the gap in r²SCAN of a compound with moments on an open d shell can be several times too narrow."]}, "run_times": {"this_property": ["Drawing of randomly displaced supercells: 2 s on 4 vCPUs (Intel Xeon).", "r²SCAN single point, 66 runs (spin-polarised): from 48 s (66 atoms, 24 k-points) to 3.9 min (110 atoms, 36 k-points) on 16 vCPUs (AMD EPYC), summing to 2.1 h.", "PBEsol+U single point, 2 runs (22 atoms, spin-polarised): 12 s (45 k-points) and 24 s (144 k-points) on 4 vCPUs (AMD EPYC).", "PBEsol+U relaxation (22 atoms, 45 k-points, spin-polarised, 5 steps): 10 s on 16 vCPUs (AMD EPYC).", "PBEsol+U single point with band energies, 2 runs (22 atoms, 144 k-points, spin-polarised): 11 s (bands at 13 k-points) and 21 s (bands at 102 k-points) on 16 vCPUs (AMD EPYC).", "PBEsol+U DFPT permittivity and Born charges with their ground state (22 atoms, 96 k-points, further k-points of its own for the field's response, spin-polarised): 63 s on 16 vCPUs (AMD EPYC).", "phono3py and FourPhonon, phonon Boltzmann transport with three-phonon scattering and randomly sampled four-phonon processes, after a fit of force constants to given forces (11 atoms, 770 three-phonon q-points): 3.3 min on 16 vCPUs (AMD EPYC).", "Together these used 36 vCPU-hours."]}}